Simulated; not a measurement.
{"formula": "C8H16N2O8S2", "space_group": "P-1", "property": "orbital make-up of the electronic states", "method": {"name": "r²SCAN+rVV10, with Löwdin's projections of the states", "program": "our DFT code", "known_error": "In our tests on 61 crystals, our DFT code and VASP agreed within 0.05 eV on a centre and 1 point on a share nine times in ten, but another choice of orbitals often changes a share by 10 to 60% of itself, and typically moves a centre by 0.1 eV, or by 0.3 for an early metal's d and 0.7 for a metal's p."}, "notes": ["Our DFT code projects the states on free atoms' orbitals, made orthogonal by Löwdin's method, and our own script averages over energy, so counts and shares are approximate.", "A shell's centre is the mean energy of the middle 80% of its filled states, over all its element's atoms, and its marks are the means around their 10% and 90% points. Its count includes its share of the bonds, so a formally empty shell has one too.", "Energies are from the valence-band top, and states are counted down to −12 eV. A shell may have gaps between its marks, so its centre is a mean and needn't be a level. Weight in a distant band can pull a mark far out, and the centre too.", "The shares of the highest filled and the lowest empty state are means over any states that are degenerate with them. Those within 0.3 eV can differ, since a flatter band nearby can outweigh that state.", "The rest of the states lies in shells that aren't named, such as most elements' outer s, or in no orbital, as between the atoms.", "The remaining notes are on the crystal's structure and ground state.", "In a crystal of molecules, the gap in r²SCAN+rVV10 was typically 35 to 45% narrower than by G₀W₀ in our tests."], "caution": "Some of these results are doubtful; see the notes after them.", "structure": {"cell": {"a": 5.23, "b": 6.452, "c": 10.194, "alpha": 88.34, "beta": 77.26, "gamma": 70.9}, "sites": [["C", "2i", 0.0484, 0.0066, 0.2218], ["C", "2i", 0.069, 0.1951, 0.1321], ["C", "2i", 0.1348, 0.4141, 0.5132], ["C", "2i", 0.3264, 0.8825, 0.2554], ["H", "2i", 0.0062, 0.1141, 0.8297], ["H", "2i", 0.1223, 0.3143, 0.1847], ["H", "2i", 0.1532, 0.7766, 0.6128], ["H", "2i", 0.1695, 0.0323, 0.5828], ["H", "2i", 0.2327, 0.1301, 0.0425], ["H", "2i", 0.2626, 0.4585, 0.8938], ["H", "2i", 0.3651, 0.8677, 0.6756], ["H", "2i", 0.5037, 0.6693, 0.3761], ["O", "2i", 0.2265, 0.2319, 0.4508], ["O", "2i", 0.2395, 0.4755, 0.5992], ["O", "2i", 0.3056, 0.7623, 0.3599], ["O", "2i", 0.4551, 0.1107, 0.8148], ["N", "2i", 0.1724, 0.9145, 0.654], ["S", "2i", 0.2598, 0.6637, 0.9164]], "relaxed_in": "r²SCAN+rVV10", "starting_structure": "a measured one from the Crystallography Open Database"}, "values": {"filled_shells": {"C 2p": {"electrons_per_atom": 2.3, "centre_eV": -5.8, "lower_mark_eV": -9.7, "upper_mark_eV": -2.9}, "H 1s": {"electrons_per_atom": 0.6, "centre_eV": -6.57, "lower_mark_eV": -10.2, "upper_mark_eV": -3.0}, "O 2p": {"electrons_per_atom": 4.7, "centre_eV": -3.79, "lower_mark_eV": -7.9, "upper_mark_eV": -1.0}, "N 2p": {"electrons_per_atom": 3.9, "centre_eV": -7.74, "lower_mark_eV": -9.3, "upper_mark_eV": -4.5}, "S 3p": {"electrons_per_atom": 4.3, "centre_eV": -2.12, "lower_mark_eV": -5.6, "upper_mark_eV": -0.1}}, "shares_within_0.3_eV_of_the_valence_band_top_percent": {"S 3p": 83, "O 2p": 7, "C 2p": 4, "H 1s": 4, "the rest": 2}, "shares_within_0.3_eV_of_the_conduction_band_bottom_percent": {"C 2p": 47, "O 2p": 44, "H 1s": 3, "N 2p": 1, "the rest": 5}, "shares_of_the_highest_filled_state_percent": {"S 3p": 85, "O 2p": 5, "C 2p": 4, "H 1s": 3, "the rest": 1}, "shares_of_the_lowest_empty_state_percent": {"C 2p": 46, "O 2p": 41, "H 1s": 5, "S 3p": 2, "the rest": 7}}, "ground_state": {"method": "r²SCAN+rVV10", "program": "our DFT code", "energy_above_hull_meV_per_atom": 130, "magnetic_order": "none"}, "notes_on_the_results": {"notes": ["What a shell has below the lowest energy that is counted, as in the 2s bands of N, O and F, is left out, so its count can be short. That limit may run through a band here, so the marks and centres of H 1s may depend on it."]}, "run_times": {"this_property": ["Our DFT code, r²SCAN+rVV10 single point with density of states (36 atoms, 60 k-points, 648-point k-mesh for the density of states): 45 s on 16 vCPUs (AMD EPYC)."]}}